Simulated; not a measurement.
{"formula": "Sr3Ru2Sn7", "space_group": "Cmmm", "property": "electric field gradients and quadrupole couplings", "method": {"name": "r²SCAN", "program": "dft", "known_error": "In our tests on 74 crystals, 83 quadrupole couplings of various elements lay typically 10% from the measured ones, and within 25% four times in five, though small ones can be far off."}, "notes": ["The gradients are for atoms at rest. Vzz is the tensor's principal value of largest size. A coupling is the size of eQVzz/h, for the isotope's tabulated quadrupole moment Q (Stone, IAEA, INDC(NDS)-0833, 2021). A site's number counts its element's sites in the structure's order.", "Spin–orbit coupling is left out, which can move the gradients at and beside Sn. In our tests it moved some heavy elements' by next to nothing, and Bi's in Bi₂Se₃ by over half."], "values": {"sites": {"Sr1": {"Vzz_1e21_V_per_m2": -3.19, "asymmetry": 0.1, "isotope": "87Sr", "quadrupole_coupling_size_MHz": 23.5, "highest_NQR_line_MHz": 3.91}, "Sr2": {"Vzz_1e21_V_per_m2": 1.54, "asymmetry": 0.02, "isotope": "87Sr", "quadrupole_coupling_size_MHz": 11.4, "highest_NQR_line_MHz": 1.89}, "Ru": {"Vzz_1e21_V_per_m2": -2.52, "asymmetry": 0.79, "Vzz_axis": "along b (towards a neighbouring Sn)", "isotope": "101Ru", "quadrupole_coupling_size_MHz": 28.0, "highest_NQR_line_MHz": 7.67}, "Sn1": {"Vzz_1e21_V_per_m2": 8.79, "asymmetry": 0.05}, "Sn2": {"Vzz_1e21_V_per_m2": 14.3, "asymmetry": 0.6}, "Sn3": {"Vzz_1e21_V_per_m2": 29.7, "asymmetry": 0.6}, "Sn4": {"Vzz_1e21_V_per_m2": 28.9, "asymmetry": 0.59}}}, "structure": {"cell": {"a": 4.76, "b": 28.076, "c": 4.801}, "sites": [["Sr", "2a", 0, 0, 0], ["Sr", "4j", 0, 0.317, 0.5], ["Ru", "4i", 0, 0.1257, 0], ["Sn", "2c", 0.5, 0, 0.5], ["Sn", "4i", 0, 0.2179, 0], ["Sn", "4i", 0, 0.412, 0], ["Sn", "4j", 0, 0.0874, 0.5]], "relaxed_in": "r²SCAN", "starting_structure": "a calculated one from the Alexandria database"}, "ground_state": {"method": "r²SCAN", "program": "dft", "energy_above_hull_meV_per_atom": 51, "magnetic_order": "none"}, "notes_on_the_results": {"notes": ["By Löwdin's projections, Ru's d orbitals hold 7.62 electrons, and dxy + dx²−y² − (dxz + dyz)/2 − dz² is −0.07, with z along the axis of Vzz. These counts move charge from anions to cations, so they compare only between sites with like neighbours, and to about 0.03 electron. A positive imbalance makes Vzz more positive, but uneven p orbitals, which aren't counted, often outweigh it.", "At Sr1, Sr2, Sn1, Sn2, Sn3 and Sn4, a coarser mesh of k-points may change the gradient by up to a quarter, or by 0.04 × 10²¹ V/m² where it is small."]}, "run_times": {"this_property": ["r²SCAN single point with electric field gradients, 2 runs (12 atoms): 16 s (630 k-points) and 16 s (432 k-points) on 16 vCPUs (AMD EPYC).", "r²SCAN single point (12 atoms, 432 k-points): 22 s on 16 vCPUs (AMD EPYC).", "Together these used 14 vCPU-minutes."]}}